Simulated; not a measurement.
{"formula": "Nb2PtZn3", "space_group": "P6_3/mmc", "property": "plasma frequency and Fermi velocity", "method": {"name": "r²SCAN", "program": "The DFT code and BoltzTraP2 26.3.1", "known_error": "In our tests on 28 metals, its plasma frequencies missed the measured ones by 13% in the median and were mostly too high, most of all in the magnets Fe and FeSn, at 1.7 and 2.6 times the measured."}, "notes": ["BoltzTraP2 interpolated the bands from 105 irreducible k-points. The sums over the Fermi surface are at 300 K, without spin–orbit coupling. The plasma frequency is Drude's, unscreened. All electrons are taken to have one mean free path λ, which isn't calculated. Correlations that make electrons heavier are left out."], "values": {"plasma_frequency_eV": 3.19, "rms_fermi_velocity_1e5_m_per_s": 3.03, "resistivity_times_mean_free_path_1e-16_ohm_m2": 16.8, "lowest_plasma_frequency_eV": 2.95, "highest_plasma_frequency_eV": 3.62, "resistivity_times_mean_free_path_along_best_axis_1e-16_ohm_m2": 12.6, "resistivity_times_mean_free_path_along_worst_axis_1e-16_ohm_m2": 20.0}, "structure": {"cell": {"a": 5.03, "c": 8.246}, "sites": [["Nb", "4f", "1/3", "2/3", 0.0662], ["Pt", "2a", 0, 0, 0], ["Zn", "6h", 0.8279, 0.6558, 0.25]], "relaxed_in": "r²SCAN", "starting_structure": "a calculated one from the Alexandria database"}, "ground_state": {"method": "r²SCAN", "program": "dft", "energy_above_hull_meV_per_atom": 41, "magnetic_order": "none"}, "notes_on_the_results": {"notes": ["The plasma frequency is 2.95 eV in the ab plane and 3.62 along c, with a root mean square of 3.19. On their own k-mesh, these sums have 0.64 states per eV and atom at the Fermi level.", "The resistivity times λ is 20.0 × 10⁻¹⁶ Ω m² in the ab plane and 12.6 along c, with a harmonic mean of 16.8."]}, "run_times": {"this_property": ["r²SCAN single point with band energies (12 atoms, 320 k-points, bands at 48 k-points): 19 s on 4 vCPUs (AMD EPYC).", "r²SCAN single point with band energies, 2 runs (12 atoms, 320 k-points): 9 s (bands at 105 k-points) and 18 s (bands at 320 k-points) on 16 vCPUs (AMD EPYC).", "BoltzTraP2, band interpolation and Boltzmann transport, 2 runs (12 atoms, 8 bands): 5 s (48 irreducible k-points) and 6 s (105 irreducible k-points) on 4 vCPUs (AMD EPYC).", "Together these used 9.2 vCPU-minutes."]}}